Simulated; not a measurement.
{"step": "Ge• + H₂ → Ge–H + H", "site": "a dangling bond on Ge, backed by three Ge", "place": "0.7 Å into the Ge from interface 2, the lower (001) face of Ge under HfO₂", "stack": "HfO₂ on Ge(001)", "series": ["a molecule that passivates one dangling bond and frees an H atom (at H107, a dangling bond on Ge, backed by three Ge) in a stack of HfO₂ on Ge(001), by the molecule", "the step X• + H₂ → X–H + H (X is the site's own atom), at the dangling bonds in a stack of HfO₂ on Ge(001)"], "model": "The clean cell has 215 atoms and is 11.4 × 11.4 Å in the plane. It repeats 15 Å of Ge and 13 Å of amorphous HfO₂, with no vacuum. The cell is a periodic stack of 15 Å of Ge(001), at its own r²SCAN lattice in the plane, and 13 Å of amorphous HfO₂, of about 10.0 g/cm³. The channel's two faces have 24 Ge–O and 4 Ge–H bonds, and 2 Ge–Ge between their own atoms. The film has just enough oxygen to close every shell. The learned potentials NEP89 and PET-MAD melted the film and cooled it over about 160 ps, with restraints that kept the faces' chosen bonds, the layers and a small dipole, and kept it from crystallising. It was chosen from several such quenches for a clean gap and a weak field in the channel, in r²SCAN. r²SCAN made and undid 12 defects in it, to let it settle, and relaxed its atoms and its period. A real interface has many local structures, and this is only one model.", "method": "Plane-wave PAW DFT in our DFT code, with waves that fade out about a cutoff of 510 eV and end at 561, the one k-point (¼, ¼, ¼) and 0.01 eV of Gaussian smearing. A model of springs sketched routes for this step, with its possible partners and the sides from which they meet. A learned potential followed those, and proposed 4 routes. The meta-GGA r²SCAN took a single point at each one's top, and relaxed the ends of the lowest 2, with all atoms free in a fixed lattice. It ran a climbing-image nudged elastic band of five inner images on 2 of them, and the one with about the lowest top is given, with a preference for the named bonds and for low ends. The screened hybrid HSE06 then relaxed that route's ends and band again. The values in the double range-separated hybrid HISS and the long-range corrected hybrid LC-ωPBE are single points on HSE06's structures. The values in r²SCAN+rVV10 and the GGA RPBE are single points on r²SCAN's structures. The periodic images of each stage's fitted dipole are removed by this study's own model of layered dielectrics. Every functional's start, top and end were solved with a search for lower electronic states. This is one step at one site of one model, and another mechanism can be lower. The energies have no vibrations, tunnelling or temperature.", "known_errors": "Against 10 measured activation energies of H₂'s reaction with dangling bonds and of the H's loss, with zero-point terms, HSE06 was 0.35 eV off on average (16% of their size). That missed our marks, but beat predicting no change between like cases. The others' mean misses were: HISS 0.36 eV (17%), r²SCAN 0.39 eV (18%). At the Si and Ge of a channel, its barriers counted from H₂ in the gas were on average 0.33 eV too low (21%), and its energies to free an H atom 0.48 eV too high (18%). Some of the measured barriers count from H₂ dissolved in the oxide, which could move that first error by 0.1 eV (6%) either way. Those are all in Si, SiGe, SiC or SiO₂, and no other material's, passivant's or step's energy was checked. In 162 cases drawn at random, a wider search from another seed found a top over 0.1 eV lower in r²SCAN for 11, by up to 1.05 eV (65% of its barrier). In 124 cases, VASP's r²SCAN barrier on the same structures differed by 0.01 eV on average (0.9%). A site alone was relaxed once from the clean stack's structure, with no search for lower forms. ", "notes": ["In HSE06 and r²SCAN the H that is given off ends bonded to Ge13, and not as a free atom.", "In HSE06 and r²SCAN the program warned that an end may lie above its minimum, which would make the barrier from it too low.", "In HSE06 an atom over 5 Å away moves by over 0.4 Å between the ends, so the energies may include a change in the stack itself.", "In HSE06 the path passes a well of at least 0.47 eV, so it is more than one step, and only one of its tops was climbed.", "In HSE06 the path dips at least 0.47 eV under its start on that side of the top, so the barrier from that dip is higher.", "In r²SCAN the path passes a well of at least 0.71 eV, so it is more than one step, and only one of its tops was climbed.", "In r²SCAN the path dips at least 0.49 eV under its end on that side of the top, so the barrier from that dip is higher.", "The two paths differ in whether O93–Hf137, Hf119–O125, Hf119–O190, Hf128–O196, O150–Hf202, O151–Hf177, Hf153–O198, O176–Hf199, Hf199–H217, O125–Hf202 and Hf131–O198 change, so some of the functionals' spread may come from that."], "conventions": "The reaction energy is the end's less the start's. Each is this route's own local minimum, with the reactants or the products side by side, and their lowest form can lie well under it. Atoms keep their numbers in the clean stack, but for added ones and the site's own H, which follow those, and z runs across the layers. Each near atom is given in one periodic image, so a bond may cross the cell's edge. An IAO charge is an atom's charge in our DFT code's intrinsic atomic orbitals.", "bonds_in_HSE06": {"broken": ["Ge13–Ge23", "O93–Hf137", "Hf119–O125", "Hf119–O190", "Hf128–O196", "O150–Hf202", "O151–Hf177", "Hf153–O198", "H216–H217"], "formed": ["Ge5–H216", "Ge13–H217", "O125–Hf202", "Hf131–O198"]}, "barrier_eV": {"HSE06": 0.8, "HISS": 0.82, "LC-ωPBE": 0.74, "r²SCAN": 0.88, "r²SCAN+rVV10": 0.87, "RPBE": 0.88}, "reverse_barrier_eV": {"HSE06": 0.61, "HISS": 0.65, "LC-ωPBE": 0.67, "r²SCAN": 0.57, "r²SCAN+rVV10": 0.56, "RPBE": 0.49}, "reaction_energy_eV": {"HSE06": 0.19, "HISS": 0.17, "LC-ωPBE": 0.08, "r²SCAN": 0.31, "r²SCAN+rVV10": 0.32, "RPBE": 0.39}, "eV over the neutral dangling bond alone and H₂ in the gas": {"start": {"HSE06": 0.47, "HISS": 0.39, "LC-ωPBE": 0.38, "r²SCAN": 0.44, "r²SCAN+rVV10": 0.34, "RPBE": 0.87}, "top": {"HSE06": 1.27, "HISS": 1.21, "LC-ωPBE": 1.13, "r²SCAN": 1.32, "r²SCAN+rVV10": 1.22, "RPBE": 1.76}, "end": {"HSE06": 0.66, "HISS": 0.56, "LC-ωPBE": 0.46, "r²SCAN": 0.75, "r²SCAN+rVV10": 0.66, "RPBE": 1.26}}, "eV over the neutral passivated site alone and a free H atom": {"start": {"HSE06": -0.95, "HISS": -0.94, "LC-ωPBE": -0.81, "r²SCAN": -1.09, "r²SCAN+rVV10": -1.15, "RPBE": -0.85}, "top": {"HSE06": -0.15, "HISS": -0.12, "LC-ωPBE": -0.07, "r²SCAN": -0.21, "r²SCAN+rVV10": -0.28, "RPBE": 0.03}, "end": {"HSE06": -0.76, "HISS": -0.76, "LC-ωPBE": -0.73, "r²SCAN": -0.78, "r²SCAN+rVV10": -0.84, "RPBE": -0.47}}, "reaction_energy_between_the_separated_parts_eV": {"HSE06": 1.42, "HISS": 1.32, "LC-ωPBE": 1.19, "r²SCAN": 1.53, "r²SCAN+rVV10": 1.49, "RPBE": 1.73}, "agreement_of_the_functionals": {"spread_of_the_barrier": "0.14 eV, or 18% of HSE06's barrier", "all_give_the_reaction_energy_one_sign": true}, "paths": {"HSE06": {"distance_along_it_angstrom": [0.0, 2.84, 5.19, 7.27, 9.25, 10.75, 12.38], "uncorrected_energy_eV": [0.0, -0.35, -0.47, -0.16, 0.8, 0.36, 0.19], "lengths_angstrom": {"Ge5–H216": [2.36, 3.04, 3.16, 2.34, 1.57, 1.53, 1.54], "Ge13–Ge23": [2.44, 2.45, 2.45, 2.44, 2.44, 2.42, 3.05], "Ge13–H217": [3.72, 4.8, 4.85, 3.58, 2.71, 2.33, 1.6], "O93–Hf137": [2.49, 3.02, 3.27, 3.27, 3.28, 3.26, 3.3], "Hf119–O125": [2.39, 2.4, 3.01, 3.0, 3.01, 3.01, 2.98], "Hf119–O190": [2.59, 2.67, 3.44, 3.41, 3.44, 3.41, 3.45], "O125–Hf202": [2.86, 2.87, 2.32, 2.33, 2.32, 2.32, 2.33], "Hf128–O196": [2.37, 2.41, 3.01, 2.99, 3.01, 3.0, 3.05], "Hf131–O198": [2.87, 2.82, 2.23, 2.23, 2.23, 2.24, 2.24], "O150–Hf202": [2.4, 2.38, 3.01, 2.99, 3.02, 3.0, 3.0], "O151–Hf177": [2.27, 2.28, 3.05, 3.01, 3.04, 3.02, 3.03], "Hf153–O198": [2.37, 2.38, 3.03, 3.02, 3.04, 3.03, 3.02], "H216–H217": [0.77, 0.75, 0.75, 0.75, 1.45, 2.33, 2.84]}}, "r²SCAN": {"distance_along_it_angstrom": [0.0, 0.99, 2.32, 3.54, 4.8, 6.33, 7.83], "uncorrected_energy_eV": [0.0, 0.04, 0.88, 0.06, -0.18, 0.53, 0.31], "lengths_angstrom": {"Ge5–H216": [2.3, 2.25, 1.56, 1.54, 1.53, 1.54, 1.54], "Ge13–Ge23": [2.45, 2.44, 2.45, 2.42, 2.43, 2.54, 3.02], "Ge13–H217": [3.82, 3.33, 2.8, 2.9, 3.1, 1.81, 1.6], "O176–Hf199": [2.56, 2.41, 2.44, 2.47, 2.52, 2.44, 2.87], "Hf199–H217": [2.18, 2.27, 2.18, 2.6, 3.33, 3.61, 2.66], "H216–H217": [0.77, 0.76, 1.5, 2.33, 2.44, 2.46, 2.84]}}}, "hydrogen's_vibrations_in_r²SCAN": {"moving_atoms_with_all_others_held": ["H216", "H217"], "harmonic_modes_per_cm": {"start": [168, 307, 541, 769, 1065, 3867], "top": ["612i", 308, 413, 495, 998, 1887], "end": [525, 579, 592, 660, 1766, 2037], "H₂ in the gas": [4437]}, "zero_point_energy_to_add_eV": {"barrier": {"H": -0.162, "D": -0.115}, "top_over_H₂_in_the_gas": {"H": -0.02, "D": -0.01}, "reverse_barrier": {"H": -0.128, "D": -0.09}, "reaction_energy": {"H": -0.035, "D": -0.025}}}, "rates": {"about": "Estimates as (kT/h) exp(−barrier/kT), with any zero-point term above, and with no entropy or tunnelling. They are for atoms that already lie as at that end, so the supply of a reactant isn't in them. A barrier under 0.15 eV has none, nor has a path with no top between its ends, or an end that is held or that lies over a dip. The isotope ratio is from the harmonic partition functions of the modes above. An error of 0.1 eV is a factor of 18 at 125 °C, and of 6 at 400 °C.", "forward at 125 °C": {"log10_per_second": {"r²SCAN": 3.8, "r²SCAN+rVV10": 4.0, "RPBE": 3.8}, "spread_in_decades": 0.2, "rate_over_that_with_D_for_every_moving_H": 4.6}, "forward at 400 °C": {"log10_per_second": {"r²SCAN": 7.8, "r²SCAN+rVV10": 7.8, "RPBE": 7.8}, "spread_in_decades": 0.0, "rate_over_that_with_D_for_every_moving_H": 2.7}, "reverse at 125 °C": {"log10_per_second": {"HSE06": 6.8, "HISS": 6.3, "LC-ωPBE": 6.1}, "spread_in_decades": 0.7, "rate_over_that_with_D_for_every_moving_H": 2.7}, "reverse at 400 °C": {"log10_per_second": {"HSE06": 9.5, "HISS": 9.2, "LC-ωPBE": 9.1}, "spread_in_decades": 0.4, "rate_over_that_with_D_for_every_moving_H": 1.9}}, "electrons_in_HSE06": {"gap of Ge, eV": 0.67, "start": {"iao_charges": {"H216": -0.03, "H217": 0.1, "Ge5": -0.01}, "hirshfeld_spins": {"Ge5": 0.48, "Ge4": 0.08}, "localised orbitals over the valence edge of Ge": [{"eV": -0.31, "spin": "up", "filling": 1.0, "largest_shares": {"Ge5": 0.22, "Ge4": 0.04}}, {"eV": 0.89, "spin": "down", "filling": 0.0, "largest_shares": {"Ge5": 0.31, "Ge4": 0.08}}]}, "top": {"iao_charges": {"H216": 0.02, "H217": -0.07, "Ge5": 0.07}, "hirshfeld_spins": {"H217": 0.36, "Hf199": 0.13, "Ge5": 0.11, "Ge4": 0.06}, "localised orbitals over the valence edge of Ge": [{"eV": 0.59, "spin": "down", "filling": 0.0, "largest_shares": {"H217": 0.35, "Ge4": 0.07, "H216": 0.07, "Ge5": 0.07}}]}, "end": {"iao_charges": {"H216": -0.02, "H217": -0.12, "Ge5": 0.07}, "hirshfeld_spins": {"Ge23": 0.38, "Ge13": 0.06}, "localised orbitals over the valence edge of Ge": [{"eV": 0.41, "spin": "down", "filling": 0.0, "largest_shares": {"Ge23": 0.31, "Ge13": 0.06, "H217": 0.05, "Ge31": 0.05}}]}}, "ends_in_HSE06": {"start": [{"atom": "H216", "bonds_angstrom": {"H217": 0.765}}, {"atom": "H217", "bonds_angstrom": {"H216": 0.765, "Hf199": 2.255}, "bond_angles_degrees": [89.5]}, {"atom": "Ge5", "bonds_angstrom": {"Ge10": 2.436, "Ge13": 2.46, "Ge4": 2.52}, "bond_angles_degrees": [103.5, 109.5, 109.8]}], "end": [{"atom": "H216", "bonds_angstrom": {"Ge5": 1.539}}, {"atom": "H217", "bonds_angstrom": {"Ge13": 1.603}}, {"atom": "Ge5", "bonds_angstrom": {"H216": 1.539, "Ge10": 2.43, "Ge13": 2.445, "Ge4": 2.503}, "bond_angles_degrees": [101.5, 102.1, 109.0, 111.5, 112.1, 120.0]}]}, "near_atoms_in_HSE06_angstrom": {"start": {"H217": [-0.35, -0.51, -0.84], "H216": [-0.12, -0.22, -0.17], "Ge5": [-1.96, 0.61, 1.04], "Hf199": [1.63, 0.03, -1.77], "O108": [1.82, -1.81, -0.5], "O110": [1.79, 1.85, -0.56], "O121": [0.11, -0.71, -2.75], "Ge13": [-0.02, 1.38, 2.35], "Ge8": [1.23, 2.79, 0.82], "Ge6": [1.89, -2.81, 0.97], "O176": [0.51, 2.35, -2.81], "O101": [-0.13, 3.79, 0.13], "Ge10": [-2.74, -1.34, 2.27], "Ge22": [1.55, 0.03, 3.66], "O178": [2.67, -1.34, -2.85], "O111": [-2.02, 2.46, -2.62], "Ge14": [3.15, -1.33, 2.38], "O103": [4.25, 0.1, -0.84], "Hf123": [-0.02, -2.51, -3.77], "Ge4": [-3.74, 2.4, 1.06], "O141": [-1.81, -3.17, -2.86], "O206": [-3.76, -0.86, -2.57], "Hf129": [-3.01, 0.96, -3.49], "Ge23": [-1.29, 2.9, 3.78], "O106": [-4.37, 2.7, -0.5], "Hf153": [2.83, -0.43, -4.75], "Ge18": [-4.17, -0.04, 3.78], "O198": [3.61, 1.65, -5.58], "O125": [3.24, -0.91, -6.87], "Hf119": [2.74, -3.22, -6.51], "Hf202": [2.23, 1.76, -7.04], "Hf128": [-1.1, -3.39, -6.95], "Hf131": [4.14, 4.47, -5.57], "O151": [3.03, -2.75, -8.62], "O150": [3.4, 3.84, -7.33], "O190": [5.14, -3.41, -7.45], "O196": [-0.73, -3.34, -9.29], "Hf137": [-4.41, -0.98, -9.76], "Hf177": [4.77, -3.94, -9.45], "O93": [-3.31, 0.57, -11.37]}, "top, those over 0.1 Å from the start": {"H217": [0.0, 0.0, 0.0], "H216": [-1.38, 0.12, -0.41], "Ge5": [-1.91, 0.53, 1.02], "Hf199": [1.53, -0.02, -1.63], "O121": [-0.02, -0.75, -2.55], "O176": [0.4, 2.37, -2.8], "O178": [2.55, -1.38, -2.79], "O111": [-2.13, 2.47, -2.57], "Hf123": [-0.17, -2.53, -3.56], "Ge4": [-3.73, 2.33, 0.97], "O141": [-1.94, -3.18, -2.77], "O206": [-3.89, -0.88, -2.56], "O106": [-4.39, 2.59, -0.58], "Hf153": [2.68, -0.43, -4.64], "O198": [3.68, 2.26, -5.66], "O125": [3.15, -0.43, -6.69], "Hf119": [2.32, -3.28, -6.25], "Hf128": [-1.17, -3.4, -6.74], "Hf131": [4.01, 4.46, -5.56], "O151": [2.91, -2.58, -8.06], "O150": [3.52, 4.42, -7.45], "O190": [5.44, -3.38, -7.68], "O196": [-0.63, -3.24, -9.7], "Hf137": [-4.36, -1.08, -9.58], "Hf177": [5.05, -4.08, -9.61], "O93": [-2.93, 0.84, -11.82]}, "end, those over 0.1 Å from the start": {"H217": [0.84, -0.08, 0.83], "H216": [-1.67, 0.07, -0.5], "Ge5": [-2.02, 0.5, 0.94], "Hf199": [1.66, -0.03, -1.58], "O110": [1.77, 1.93, -0.61], "O121": [0.08, -0.74, -2.46], "Ge13": [0.19, 0.91, 1.91], "O176": [0.4, 2.42, -2.84], "O111": [-2.14, 2.5, -2.57], "O103": [4.13, 0.03, -0.81], "Hf123": [-0.17, -2.49, -3.53], "Ge4": [-3.76, 2.3, 0.98], "O141": [-1.93, -3.14, -2.75], "O206": [-3.92, -0.87, -2.56], "O106": [-4.43, 2.57, -0.57], "Hf153": [2.68, -0.4, -4.64], "O198": [3.68, 2.26, -5.66], "O125": [3.15, -0.42, -6.69], "Hf119": [2.32, -3.25, -6.25], "Hf128": [-1.17, -3.38, -6.72], "Hf131": [4.02, 4.47, -5.57], "O151": [2.92, -2.57, -8.07], "O150": [3.51, 4.42, -7.45], "O190": [5.45, -3.36, -7.68], "O196": [-0.63, -3.23, -9.71], "Hf137": [-4.36, -1.08, -9.56], "Hf177": [5.05, -4.07, -9.61], "O93": [-2.94, 0.85, -11.83]}}, "other_routes_in_r²SCAN": ["Its top lies 1.23 eV under the given one's, and in it H216–H217 doesn't change as named."], "run_times": ["r²SCAN relaxation in our DFT code (215 atoms): 202 s on 16 vCPUs (AMD EPYC).", "r²SCAN single point with a search for lower states in our DFT code, 5 runs (214 to 216 atoms): 183 to 307 s each on 32 vCPUs (AMD EPYC, Intel Xeon).", "sketches of the reaction's routes from a model of springs: 4 s on 2 vCPUs (AMD EPYC).", "searches for saddles and their ends with a learned potential, and not DFT (216 atoms): 50 s on one shared H100.", "r²SCAN single point in our DFT code, 4 runs (216 atoms): 131 to 248 s each on 16 vCPUs (AMD EPYC, Intel Xeon).", "r²SCAN relaxation of a reaction's end in our DFT code, 7 runs (214 to 216 atoms): 224 to 613 s each on 16 vCPUs (AMD EPYC, Intel Xeon).", "r²SCAN elastic band in our DFT code, 2 runs (216 atoms): 2,147 to 3,943 s each on 32 vCPUs (AMD EPYC, Intel Xeon).", "HSE06 relaxation in our DFT code (215 atoms): 27 s on one H200.", "HSE06 single point with a search for lower states in our DFT code, 5 runs (214 to 216 atoms): 54 to 64 s each on one H200.", "HSE06 relaxation of a reaction's end in our DFT code, 3 runs (214 to 216 atoms): 38 to 72 s each on one H200.", "HSE06 elastic band in our DFT code (216 atoms): 623 s on one H200.", "HISS single point with a search for lower states in our DFT code, 5 runs (214 to 216 atoms): 73 to 100 s each on one H200.", "RPBE single point with a search for lower states in our DFT code, 5 runs (214 to 216 atoms): 160 to 249 s each on 32 vCPUs (AMD EPYC, Intel Xeon).", "r²SCAN+rVV10 single point with a search for lower states in our DFT code, 5 runs (214 to 216 atoms): 189 to 372 s each on 32 vCPUs (AMD EPYC, Intel Xeon).", "LC-ωPBE single point with a search for lower states in our DFT code, 5 runs (214 to 216 atoms): 112 to 127 s each on one H200.", "r²SCAN displacements of hydrogen in our DFT code, 3 runs (216 atoms): 1,393 to 1,647 s each on 16 vCPUs (AMD EPYC, Intel Xeon)."]}